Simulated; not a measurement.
{"formula": "Sc4MnRu3", "space_group": "I4/mmm", "property": "plasma frequency and Fermi velocity", "method": {"name": "r²SCAN", "program": "The DFT code and BoltzTraP2 26.3.1", "known_error": "In our tests on 28 metals, its plasma frequencies missed the measured ones by 13% in the median and were mostly too high, most of all in the magnets Fe and FeSn, at 1.7 and 2.6 times the measured."}, "notes": ["BoltzTraP2 interpolated the bands from 15806 irreducible k-points. The sums over the Fermi surface are at 300 K, without spin–orbit coupling, averaged over magnetic domains. The plasma frequency is Drude's, unscreened. All electrons are taken to have one mean free path λ, which isn't calculated. Correlations that make electrons heavier are left out.", "These are the figures of the magnetic order that is given, and can change much with that order.", "The remaining notes are on the crystal's structure and ground state.", "r²SCAN can give a metal moments that are too large, or that the real one lacks, and can choose the wrong order."], "values": {"plasma_frequency_eV": 3.98, "rms_fermi_velocity_1e5_m_per_s": 4.25, "resistivity_times_mean_free_path_1e-16_ohm_m2": 14.4, "lowest_plasma_frequency_eV": 3.28, "highest_plasma_frequency_eV": 4.29, "resistivity_times_mean_free_path_along_best_axis_1e-16_ohm_m2": 12.4, "resistivity_times_mean_free_path_along_worst_axis_1e-16_ohm_m2": 21.2}, "structure": {"cell": {"a": 4.56, "c": 12.983}, "sites": [["Sc", "8g", 0, 0.5, 0.1307], ["Mn", "2a", 0, 0, 0], ["Ru", "2b", 0, 0, 0.5], ["Ru", "4e", 0, 0, 0.2464]], "relaxed_in": "r²SCAN", "starting_structure": "a calculated one from the Alexandria database"}, "ground_state": {"method": "r²SCAN", "program": "dft", "energy_above_hull_meV_per_atom": 0, "magnetic_order": "antiferromagnetic"}, "notes_on_the_results": {"notes": ["The plasma frequency is 4.29 eV in the ab plane and 3.28 along c, with a root mean square of 3.98. On their own k-mesh, these sums have 0.57 states per eV and atom at the Fermi level.", "The resistivity times λ is 12.4 × 10⁻¹⁶ Ω m² in the ab plane and 21.2 along c, with a harmonic mean of 14.4."]}, "run_times": {"this_property": ["r²SCAN single point with band energies, 57 runs (16 atoms, 392 k-points, spin-polarised): from 55 s (bands at 86 k-points) to 2.7 min (bands at 465 k-points) on 16 vCPUs, summing to 1.8 h.", "BoltzTraP2, band interpolation and Boltzmann transport, 4 runs (16 atoms, 12 bands): from 7 s (86 irreducible k-points) to 23 s (1,690 irreducible k-points) on 4 vCPUs (AMD EPYC), summing to 45 s.", "BoltzTraP2, band interpolation and Boltzmann transport, 2 runs (16 atoms, 12 bands): 65 s (4,606 irreducible k-points) and 14 min (15,806 irreducible k-points) on 32 vCPUs.", "Together these used 37 vCPU-hours."]}}